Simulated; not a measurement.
{"formula": "Ag2HfAs2O6", "space_group": "C2/m", "property": "band gap", "method": {"name": "HSE06, without phonons or spin–orbit coupling, but for the values that name the coupling", "program": "dft", "known_error": "In our tests on nine compounds of Cu with an early transition metal, HSE06 was usually too wide, by 0.3 eV on average, and in two such oxides of Ag it was within 0.25."}, "notes": ["The change that spin–orbit coupling makes to the gap is from HSE06 made self-consistent with it.", "Coordinates of k are in the reciprocal axes of the conventional cell."], "structure": {"cell": {"a": 8.854, "b": 5.564, "c": 7.805, "beta": 104.88}, "sites": [["Ag", "4i", 0.145, 0, 0.4461], ["Hf", "2a", 0, 0, 0], ["As", "4i", 0.2889, 0, 0.758], ["O", "4i", 0.206, 0, 0.9308], ["O", "8j", 0.0846, 0.2543, 0.2004]], "relaxed_in": "r²SCAN", "starting_structure": "a calculated one from the Alexandria database"}, "values": {"band_gap_eV": 3.04, "gap_type": "indirect", "valence_top_at": "Γ", "conduction_bottom_at": "zone-boundary point k = (1, 0, 0)", "least_direct_gap_eV": 3.91, "least_direct_gap_at": "zone-boundary point k = (1, 0, 0)", "band_gap_with_spin_orbit_eV": 3.03, "least_direct_gap_with_spin_orbit_eV": 3.91}, "ground_state": {"method": "r²SCAN", "program": "dft", "energy_above_hull_meV_per_atom": 84, "band_gap_eV": 2.28, "band_gap_with_spin_orbit_eV": 2.27, "magnetic_order": "none"}, "run_times": {"this_property": ["HSE06 single point with band energies, 2 runs (11 atoms): 12 s (30 k-points, bands at 1 k-point) and 14 s (48 k-points, bands at 2 k-points) on 16 vCPUs (AMD EPYC).", "HSE06+SOC single point with band energies (11 atoms, 30 k-points, bands at 1 k-point): 67 s on 16 vCPUs (AMD EPYC).", "Together these used 25 vCPU-minutes."]}}